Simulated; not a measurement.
{"formula": "CuAl5Te8", "space_group": "F-43m", "property": "refractive index and optical absorption", "method": {"name": "r²SCAN with spin–orbit coupling, by independent particles, with the shift that would give HSE06's gap without the coupling, and without excitons, local fields or phonons", "program": "dft", "known_error": "In our tests it missed 15 measured gaps of compounds of Tl, Pb or Bi by 0.4 eV on average, mostly too low, and eight refractive indices were 4% too high."}, "notes": ["Each transition is smeared by 0.1 eV, which limits how well an onset is placed.", "The onsets share the error of HSE06's gap. In our tests on 80 compounds of Cu or Ag, HSE06 missed the measured gap by 0.35 eV on average, and was usually too narrow.", "The remaining notes are on the crystal's structure and ground state.", "r²SCAN+rVV10 puts Cu's and Ag's filled d levels too high, so such a compound's gap is typically 0.6 to 1.1 eV too narrow, and can close.", "With spin–orbit coupling a gap in r²SCAN+rVV10 is usually too narrow, so it needn't be nearer the real one than the gap without."], "caution": "Some of these results are doubtful; see the notes after them.", "values": {"refractive_index_at_long_wavelengths": 3.22, "electronic_permittivity": 10.4, "refractive_index_at_589_nm": 3.46, "abbe_number": null, "onset_of_direct_absorption_at_1_per_μm_eV": 0.91, "onset_above_band_gap_eV": 0.21, "onset_of_direct_absorption_at_10_per_μm_eV": 2.64, "direct_absorption_at_589_nm_per_μm": 5.4, "efficiency_of_an_ideal_solar_cell_0.5_μm_thick_by_direct_absorption_percent": 19.6}, "structure": {"cell": {"a": 11.46}, "sites": [["Cu", "4a", 0, 0, 0], ["Al", "4c", 0.25, 0.25, 0.25], ["Al", "16e", 0.632, 0.632, 0.632], ["Te", "16e", 0.3837, 0.3837, 0.3837], ["Te", "16e", 0.8704, 0.8704, 0.8704]], "relaxed_in": "r²SCAN+rVV10", "starting_structure": "a calculated one from the Alexandria database"}, "ground_state": {"method": "r²SCAN+rVV10", "program": "dft", "energy_above_hull_meV_per_atom": 59, "magnetic_order": "none"}, "notes_on_the_results": {"notes": ["Every transition is moved up by 0.26 eV, which without the coupling would make the least direct gap 1.00 eV, as in HSE06. The coupling narrows r²SCAN's least direct gap by 0.22 eV, to 0.52 eV, which the shift makes 0.78 eV. It narrows r²SCAN's band gap by 0.11 eV, and the same change turns the 0.81 eV in HSE06 into 0.70 eV.", "Up to 8 eV, the mean ε₂, smoothed by 0.1 eV, has a peak of 18 at 4.9 eV.", "Light of 589 nm lies above the direct gap, so the index there is the real part of a complex one, which we haven't tested and which can change fast with the wavelength. The index rises by 0.2660 from 656 to 486 nm, for an Abbe number of 9.3, which doesn't count, since the crystal absorbs at or near those wavelengths.", "Sunlight (AM1.5G) offers 60.7 mA/cm² above the band gap of 0.70 eV, of which a film 500 nm thick on a mirror, with no reflection at its front, absorbs 50.6 by direct transitions. With only the radiative loss of a perfect absorber with that gap, a film's efficiency would be 19.6%.", "Without the coupling, by the same functional and shift, absorption would reach 1 per μm at 1.04 eV, which is 0.23 eV above its band gap of 0.81 eV; at 589 nm the absorption would be 6.2 per μm and the index 3.48; a film's efficiency would be 22.1%.", "The remaining notes are on the crystal's structure and ground state.", "The crystal lies 59 meV per atom above another structure of this formula, one built by analogy with a form of CuIn₅Te₈, in space group C2."]}, "run_times": {"this_property": ["r²SCAN single point, 2 runs (14 atoms): 10 s (3×3×3 k-mesh) and 18 s (5×5×5 k-mesh) on 4 vCPUs (Intel Xeon).", "r²SCAN single point with band energies, 3 runs (14 atoms, 4×4×4 k-mesh): from 23 s (bands at 11 k-points) to 36 s (bands at 33 k-points) on 4 vCPUs (Intel Xeon), summing to 88 s.", "HSE06 single point, 2 runs (14 atoms, 4×4×4 k-mesh): 40 to 42 s each on 16 vCPUs (Intel Xeon).", "r²SCAN+SOC single point with band energies (14 atoms, 4×4×4 k-mesh, with a search for the band edges over many further k-points): 20 s on 16 vCPUs (Intel Xeon).", "r²SCAN+SOC single point with independent-particle optics (14 atoms, 5×5×5 k-mesh, 20×20×20 k-mesh for the optics, 298 bands): 18 min on 16 vCPUs (Intel Xeon).", "r²SCAN single point with independent-particle optics (14 atoms, 5×5×5 k-mesh, 20×20×20 k-mesh for the optics, 149 bands): 2.6 min on 16 vCPUs (Intel Xeon).", "r²SCAN single point with independent-particle optics (14 atoms, 5×5×5 k-mesh, 149 bands, k·p interpolation between the k-points): 68 s on 4 vCPUs (Intel Xeon).", "Together these used 6.2 vCPU-hours."]}}